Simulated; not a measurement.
{"formula": "Na2UNbO6", "space_group": "P4mm", "property": "electric field gradients and quadrupole couplings", "method": {"name": "r²SCAN+U (U = 1 eV on uranium)", "program": "dft", "known_error": "In our tests on 74 crystals, none a known magnet or with a U, 83 quadrupole couplings lay typically 10% from the measured ones, but small ones can be far off, and in four salts with nearly degenerate d orbitals Fe's Mössbauer splittings were mostly 1.6 to 3 times too large."}, "notes": ["The gradients are for atoms at rest. Vzz is the tensor's principal value of largest size. A coupling is the size of eQVzz/h, for the isotope's tabulated quadrupole moment Q (Stone, IAEA, INDC(NDS)-0833, 2021). A site's number counts its element's sites in the structure's order.", "Spin–orbit coupling is left out, which can move the gradients at and beside U. In our tests it moved some heavy elements' by next to nothing, and Bi's in Bi₂Se₃ by over half.", "The gradients are those of the magnetic state, whose order, uneven filling of the orbitals or slight distortion can give a site a gradient or an asymmetry that the structure's symmetry forbids. Where it makes a site's atoms differ, the largest is given. An NQR line leaves out the hyperfine field of that order, which would split it.", "The remaining notes are on the crystal's structure and ground state.", "The ground state's moments on uranium are the spins alone, without the orbital moments that spin–orbit coupling brings. The real moments on uranium, and their order, may be quite different, or they may vanish.", "In our tests on UO₂, CeO₂ and CeF₃, the gap in r²SCAN+U was about 1 to 3 eV too narrow (against the measured gaps in Chen and Kaltsoyannis, J. Phys. Chem. C 126, 11426, 2022; Lukens et al., Chemical Science, 2023; and Itoh et al., Journal of Luminescence, 2009).", "With spin–orbit coupling a gap in r²SCAN+U is usually too narrow, so it needn't be nearer the real one than the gap without.", "r²SCAN+U can choose the wrong magnetic order, or give one to a crystal that really has none."], "caution": "Some of these results are doubtful; see the notes after them.", "structure": {"cell": {"a": 5.771, "c": 4.259}, "sites": [["Na", "2c", 0.5, 0, 0], ["U", "1a", 0, 0, 0.392], ["Nb", "1b", 0.5, 0.5, 0.4422], ["O", "1a", 0, 0, 0.8882], ["O", "1b", 0.5, 0.5, 0.866], ["O", "4d", 0.2614, 0.2614, 0.3576]], "relaxed_in": "r²SCAN+U (U = 1 eV on uranium)", "starting_structure": "a calculated one from the Alexandria database"}, "values": {"sites": {"Na": {"Vzz_1e21_V_per_m2": -0.34, "asymmetry": 0.96, "Vzz_axis": "at right angles to c", "isotope": "23Na", "quadrupole_coupling_size_MHz": 0.864, "highest_NQR_line_MHz": 0.494}, "U": {"Vzz_1e21_V_per_m2": null}, "Nb": {"Vzz_1e21_V_per_m2": 8.91, "asymmetry": 0.0, "isotope": "93Nb", "quadrupole_coupling_size_MHz": 69.0, "highest_NQR_line_MHz": 11.5}, "O1": {"Vzz_1e21_V_per_m2": 1.04, "asymmetry": 0.0, "isotope": "17O", "quadrupole_coupling_size_MHz": 0.646, "highest_NQR_line_MHz": 0.194}, "O2": {"Vzz_1e21_V_per_m2": -0.33, "asymmetry": 0.0, "isotope": "17O", "quadrupole_coupling_size_MHz": 0.206, "highest_NQR_line_MHz": 0.062}, "O3": {"Vzz_1e21_V_per_m2": 1.76, "asymmetry": 0.24, "isotope": "17O", "quadrupole_coupling_size_MHz": 1.09, "highest_NQR_line_MHz": 0.324}}}, "ground_state": {"method": "r²SCAN+U", "program": "dft", "energy_above_hull_meV_per_atom": 58, "magnetic_order": "antiferromagnetic"}, "notes_on_the_results": {"notes": ["In 10²¹ V/m², Vzz comes out as +0.93 (asymmetry 0.00) at U. That isn't given as a value, since the f shell may be partly filled, and this calculation can't be relied on for which of its orbitals are filled.", "Where the asymmetry is near 1, Vzz's sign and axis say little.", "The remaining notes are on the crystal's structure and ground state.", "The electrons with a U may settle in several states, and this is the lowest that a search found in this cell."]}, "run_times": {"this_property": ["r²SCAN+U single point with electric field gradients (20 atoms, 192 k-points, spin-polarised): 34 s on 16 vCPUs (Intel Xeon)."]}}